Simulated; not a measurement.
{"material": "amorphous SiO₂/largely crystalline HfO₂ with an oxide layer of 50% Bi and 50% Zr", "family": "dipole layers between amorphous silica and largely crystalline hafnia", "design": {"dopant": "Bi", "codopant": "Zr", "share": 50}, "added_cations_1e14_per_cm2": {"Bi": 3.63, "Zr": 3.63}, "method": "Learned potentials made this structure. NEP89 quenched the two films, and PET-MAD relaxed them, and then, with every mass set to 25 u, melted the middle of the stack at 5000 K, held it at 3200 K for 4.5 ps, cooled it to 1400 K in 9 ps and then to 100 K, and relaxed it. r²SCAN at 500 eV (PAW, Γ point, dipole correction) then relaxed it for up to 12 steps, towards 0.12 eV/Å. Atoms tagged 0 stayed where the potentials put them, and those tagged 2 moved as one body. The undoped stacks' and crystalline oxides' values were calculated beforehand in the DFT code, with the same PAW files. A threshold shift is the vacuum step of a blank, which is the same stack with a layer of HfO₂, less this stack's.", "check_against_measurements": "This method missed its check: for six elements, differences between mean shifts were 0.32 V off, where 0.25 was allowed and predicting no change gives 0.44. That supports a large change's direction, and not its size. The other quantities are unchecked. No measured shift was compared for Bi. No measured shift was compared for Zr.", "limits": "There is no silicon channel, gate metal or fixed charge, and the layer was put at the interface by hand. The potentials have no explicit long-range electrostatics. PET-MAD's energies favour large dipoles more than r²SCAN's do, so it probably exaggerates differences between layers. The slab's free faces can set its gap. The melt's height is fixed by an assumed volume for each oxide, which the added thickness mostly repeats.", "note": "This is one small glass. Its step scatters from glass to glass by 0.6 to 1.2 V, depending on the layer, so only the mean of many is a prediction. A state's shares are as the DFT code divides it among the atoms, and another division would give other shares.", "zero_of_the_shifts": "The blank only adds HfO₂ to HfO₂, which should shift nothing, yet its vacuum step lies 0.26 ± 0.05 V from that of the stack with no layer, for an unknown cause. So the zero of these shifts is unsure by about that much, and those from the blank were mostly more negative than the measured ones.", "threshold_shift_of_all_cells_V": {"mean": -0.333, "standard_error": 0.068, "cells": 127, "mean_from_the_stack_with_no_layer": -0.069}, "r2SCAN": {"vacuum_step_hafnia_less_silica_eV": -1.249, "slab_gap_eV": 3.953, "highest_filled_state_shares": {"O": 0.95, "Si": 0.0, "Hf": 0.04, "Bi": 0.0, "Zr": 0.0}, "lowest_empty_state_shares": {"O": 0.44, "Si": 0.01, "Hf": 0.13, "Bi": 0.4, "Zr": 0.02}, "threshold_shift_V": -0.271, "largest_force_left_eV_per_angstrom": 0.247, "dopants": {"Bi": {"effective_coordination_number": 3.33, "oxygen_bond_angstrom": 2.158, "share_of_its_oxygens_on_Si": 0.23, "share_of_its_oxygens_on_Hf": 0.62}, "Zr": {"effective_coordination_number": 4.71, "oxygen_bond_angstrom": 2.047, "share_of_its_oxygens_on_Si": 0.28, "share_of_its_oxygens_on_Hf": 0.5}}, "Si_O_Si_bridges": 44, "oxygens_on_one_Si": 8, "O_O_bonds": 0}, "structure_from_the_learned_potentials": {"cell_angstrom": [10.5, 10.5, 30.0], "elements": "O Si O Si O O O Si O O Si Si O O Si Si O Si O Si O O O O O O Si O O Si Si O Si O O O O O O O O O Si O Si Si Si Si O O O O O O O O Si Si O O O O Si Si O O Si O O O O Si O O Hf O Hf O O O O O O O Hf Hf O Hf O O O O O O O O O O O Hf O Hf O O O Hf Hf O Hf O Hf O O O O Hf O O O O O Hf Hf Hf O Hf O Hf O O O O O Hf Hf O Hf Hf Hf O Hf O Hf O O Bi Zr Bi Bi Zr O Zr O O O O Zr O Bi O O O O O O O", "tags": "1001101011100111000101100011100111001000000110010111100010001011001111101211211111111112221221112222222121112221222121212221111122212112222111221111111111111111111111", "positions_angstrom": [[6.104, 1.676, 12.3], [8.084, 5.656, 6.905], [2.458, 1.23, 8.101], [2.774, 3.453, 11.633], [4.008, 6.159, 10.264], [4.621, 7.228, 5.81], [2.412, 3.041, 10.143], [8.967, 0.831, 7.489], [6.596, 6.286, 13.181], [6.153, 8.18, 11.043], [7.431, 5.119, 14.031], [7.81, 8.662, 7.106], [7.625, 8.585, 8.74], [8.725, 6.823, 11.054], [2.954, 6.34, 11.511], [6.691, 9.281, 9.94], [8.011, 5.58, 8.533], [2.859, 3.557, 6.072], [8.404, 7.239, 6.578], [9.336, 7.942, 12.088], [5.014, 1.647, 7.548], [8.002, 8.455, 12.883], [0.854, 6.599, 16.418], [6.356, 9.006, 6.474], [0.539, 3.223, 8.27], [4.599, 8.04, 8.273], [5.736, 2.912, 11.315], [9.326, 4.397, 10.493], [7.906, 0.606, 13.659], [5.016, 5.669, 6.224], [3.93, 6.607, 8.7], [7.461, 10.406, 10.891], [1.22, 7.402, 9.473], [3.642, 7.133, 12.695], [9.648, 1.973, 6.541], [4.716, 5.544, 7.802], [0.932, 0.722, 10.847], [10.43, 6.488, 9.257], [6.643, 5.344, 6.14], [5.637, 10.237, 9.063], [2.336, 6.854, 8.457], [2.965, 3.714, 7.683], [6.07, 1.26, 8.695], [6.852, 4.068, 11.33], [6.51, 7.844, 12.654], [10.417, 3.417, 6.751], [4.815, 8.59, 6.744], [1.528, 0.843, 12.36], [9.85, 0.458, 8.784], [9.84, 9.233, 11.21], [8.623, 2.137, 11.635], [2.132, 2.349, 12.6], [2.297, 4.936, 12.005], [3.967, 4.629, 5.477], [7.546, 1.38, 8.047], [0.984, 8.976, 9.349], [7.568, 0.98, 12.127], [3.644, 0.997, 6.959], [3.87, 9.921, 6.529], [9.304, 4.615, 6.52], [4.361, 3.506, 11.83], [1.226, 3.705, 5.768], [9.064, 5.836, 9.784], [8.417, 3.751, 11.653], [8.76, 9.914, 6.702], [3.258, 1.998, 5.712], [0.077, 10.129, 10.011], [5.59, 8.728, 13.644], [5.748, 2.33, 9.83], [8.618, 4.443, 13.104], [0.405, 0.778, 13.49], [2.073, 2.758, 8.636], [4.647, 0.86, 15.768], [3.212, 9.125, 22.701], [8.537, 4.018, 19.3], [8.512, 7.861, 20.752], [1.459, 8.011, 22.987], [1.562, 7.779, 20.9], [3.495, 9.972, 19.482], [5.167, 5.243, 20.338], [4.602, 8.598, 16.822], [10.27, 4.961, 18.859], [4.878, 2.128, 20.762], [3.152, 5.406, 15.448], [3.038, 1.156, 20.445], [3.323, 6.368, 20.338], [8.284, 0.066, 20.056], [10.21, 0.098, 24.089], [8.459, 4.195, 24.516], [4.958, 4.195, 24.523], [2.059, 10.17, 17.312], [8.461, 1.389, 24.464], [1.462, 9.449, 24.513], [1.559, 5.254, 20.621], [2.548, 1.941, 18.688], [2.724, 7.417, 18.652], [10.209, 9.125, 22.7], [8.458, 9.447, 24.515], [4.959, 6.638, 24.466], [3.211, 5.345, 24.092], [10.207, 1.348, 22.505], [3.212, 0.094, 24.092], [1.456, 6.639, 24.458], [8.451, 2.542, 20.801], [1.456, 1.391, 24.462], [10.082, 1.098, 20.398], [10.352, 6.378, 20.431], [10.187, 2.406, 18.821], [6.71, 0.096, 24.092], [3.212, 3.875, 22.701], [8.458, 2.76, 22.99], [1.302, 10.492, 20.715], [6.706, 3.876, 22.702], [3.211, 1.348, 22.51], [4.96, 9.446, 24.519], [1.494, 3.78, 19.114], [6.704, 6.599, 22.51], [1.695, 7.213, 11.004], [6.707, 9.127, 22.7], [1.398, 2.57, 20.85], [10.209, 6.597, 22.505], [8.458, 8.01, 22.989], [6.708, 5.344, 24.094], [1.588, 9.072, 19.238], [8.499, 5.325, 20.751], [8.75, 8.892, 18.872], [4.96, 7.67, 20.871], [4.182, 10.377, 17.497], [1.462, 4.197, 24.515], [3.211, 6.598, 22.508], [4.963, 1.389, 24.468], [7.149, 5.419, 18.582], [8.461, 6.636, 24.459], [5.264, 4.452, 18.453], [6.718, 6.664, 20.358], [10.211, 3.873, 22.7], [4.96, 8.008, 22.991], [1.461, 2.759, 22.988], [10.21, 5.345, 24.088], [10.405, 7.782, 18.98], [6.641, 1.395, 20.077], [10.372, 10.312, 18.682], [4.959, 2.758, 22.992], [6.708, 1.35, 22.508], [1.426, 3.215, 16.871], [6.326, 2.161, 15.924], [9.835, 7.145, 15.443], [6.399, 7.412, 16.756], [9.541, 10.22, 14.566], [0.757, 1.268, 17.342], [3.232, 4.73, 18.815], [3.594, 8.846, 13.634], [6.89, 8.045, 18.738], [9.786, 1.101, 16.073], [6.83, 2.923, 18.743], [4.894, 6.094, 17.371], [2.896, 6.967, 16.605], [8.876, 8.377, 16.774], [3.019, 3.403, 15.472], [2.567, 8.331, 15.161], [8.288, 5.879, 15.218], [4.763, 3.265, 16.843], [2.697, 10.258, 12.59], [6.449, 3.983, 14.642], [5.83, 0.477, 18.505], [10.241, 7.517, 13.378]]}, "structure_after_r2SCAN": {"cell_angstrom": [10.5, 10.5, 30.0], "elements": "O Si O Si O O O Si O O Si Si O O Si Si O Si O Si O O O O O O Si O O Si Si O Si O O O O O O O O O Si O Si Si Si Si O O O O O O O O Si Si O O O O Si Si O O Si O O O O Si O O Hf O Hf O O O O O O O Hf Hf O Hf O O O O O O O O O O O Hf O Hf O O O Hf Hf O Hf O Hf O O O O Hf O O O O O Hf Hf Hf O Hf O Hf O O O O O Hf Hf O Hf Hf Hf O Hf O Hf O O Bi Zr Bi Bi Zr O Zr O O O O Zr O Bi O O O O O O O", "tags": "1001101011100111000101100011100111001000000110010111100010001011001111101211211111111112221221112222222121112221222121212221111122212112222111221111111111111111111111", "positions_angstrom": [[6.134, 1.694, 12.281], [8.084, 5.656, 6.905], [2.458, 1.23, 8.101], [2.793, 3.607, 11.584], [4.049, 6.25, 10.28], [4.621, 7.228, 5.81], [2.434, 3.166, 10.106], [8.967, 0.831, 7.489], [6.493, 6.276, 13.076], [6.129, 8.231, 11.024], [7.342, 5.113, 13.909], [7.81, 8.662, 7.106], [7.625, 8.585, 8.74], [8.613, 6.817, 10.952], [3.047, 6.544, 11.563], [6.69, 9.29, 9.914], [8.011, 5.58, 8.533], [2.859, 3.557, 6.072], [8.404, 7.239, 6.578], [9.289, 7.878, 11.983], [5.014, 1.647, 7.548], [8.001, 8.362, 12.857], [0.667, 6.524, 16.23], [6.356, 9.006, 6.474], [0.539, 3.223, 8.27], [4.599, 8.04, 8.273], [5.738, 2.919, 11.297], [9.362, 4.394, 10.469], [7.918, 0.498, 13.516], [5.016, 5.669, 6.224], [3.93, 6.607, 8.7], [7.485, 10.432, 10.804], [1.227, 7.401, 9.48], [3.726, 7.49, 12.64], [9.648, 1.973, 6.541], [4.716, 5.544, 7.802], [0.902, 0.698, 10.916], [10.43, 6.488, 9.257], [6.643, 5.344, 6.14], [5.637, 10.237, 9.063], [2.336, 6.854, 8.457], [2.965, 3.714, 7.683], [6.07, 1.26, 8.695], [6.863, 4.065, 11.269], [6.462, 7.854, 12.611], [10.417, 3.417, 6.751], [4.815, 8.59, 6.744], [1.594, 0.963, 12.378], [9.85, 0.458, 8.784], [9.799, 9.214, 11.18], [8.645, 2.144, 11.593], [1.99, 2.559, 12.495], [2.456, 5.096, 12.051], [3.967, 4.629, 5.477], [7.546, 1.38, 8.047], [0.984, 8.976, 9.349], [7.581, 0.982, 12.041], [3.644, 0.997, 6.959], [3.87, 9.921, 6.529], [9.304, 4.615, 6.52], [4.364, 3.478, 11.839], [1.226, 3.705, 5.768], [9.067, 5.819, 9.754], [8.427, 3.752, 11.608], [8.76, 9.914, 6.702], [3.258, 1.998, 5.712], [0.076, 10.126, 10.016], [5.681, 8.767, 13.688], [5.724, 2.326, 9.82], [8.594, 4.463, 13.051], [0.627, 0.875, 13.66], [2.073, 2.758, 8.636], [4.288, 0.806, 15.188], [2.91, 9.426, 22.113], [8.232, 4.302, 18.731], [8.21, 8.144, 20.165], [1.158, 8.312, 22.399], [1.276, 8.055, 20.329], [3.24, 10.286, 18.962], [4.841, 5.52, 19.716], [4.314, 8.732, 16.058], [9.939, 5.239, 18.303], [4.594, 2.427, 20.131], [2.89, 5.454, 14.916], [2.735, 1.484, 19.864], [3.04, 6.66, 19.762], [7.976, 0.356, 19.466], [9.908, 0.399, 23.502], [8.157, 4.496, 23.928], [4.656, 4.496, 23.935], [1.789, 10.43, 16.788], [8.16, 1.69, 23.877], [1.16, 9.75, 23.926], [1.276, 5.544, 19.999], [2.201, 2.244, 18.121], [2.56, 7.776, 18.112], [9.907, 9.426, 22.112], [8.157, 9.748, 23.928], [4.658, 6.939, 23.878], [2.909, 5.646, 23.504], [9.905, 1.649, 21.917], [2.91, 0.395, 23.504], [1.155, 6.94, 23.871], [8.132, 2.818, 20.217], [1.154, 1.692, 23.874], [9.804, 1.394, 19.828], [10.052, 6.646, 19.861], [9.889, 2.682, 18.245], [6.408, 0.397, 23.504], [2.91, 4.176, 22.113], [8.156, 3.06, 22.402], [1.036, 10.796, 20.178], [6.404, 4.177, 22.114], [2.91, 1.649, 21.922], [4.658, 9.747, 23.931], [1.179, 4.09, 18.489], [6.403, 6.9, 21.922], [1.715, 7.262, 11.0], [6.406, 9.428, 22.112], [1.082, 2.883, 20.264], [9.908, 6.898, 21.918], [8.157, 8.312, 22.402], [6.406, 5.645, 23.506], [1.305, 9.363, 18.718], [8.186, 5.605, 20.188], [8.461, 9.167, 18.333], [4.673, 7.959, 20.282], [3.894, 10.433, 16.975], [1.161, 4.498, 23.928], [2.909, 6.899, 21.92], [4.661, 1.69, 23.88], [6.84, 5.67, 18.024], [8.159, 6.937, 23.872], [4.967, 4.678, 17.851], [6.411, 6.939, 19.762], [9.909, 4.174, 22.112], [4.658, 8.309, 22.403], [1.16, 3.06, 22.4], [9.909, 5.646, 23.501], [10.134, 8.059, 18.438], [6.358, 1.665, 19.478], [10.109, 10.57, 18.186], [4.657, 3.059, 22.404], [6.406, 1.651, 21.92], [1.054, 3.455, 16.281], [6.052, 2.082, 15.624], [9.738, 7.126, 15.162], [6.242, 7.586, 16.123], [9.577, 10.165, 14.373], [0.467, 1.531, 16.783], [2.911, 5.068, 18.114], [3.664, 9.17, 13.813], [6.596, 8.314, 18.137], [9.329, 1.144, 15.781], [6.579, 3.15, 18.119], [4.693, 6.259, 16.698], [2.659, 6.976, 16.136], [8.677, 8.548, 16.275], [2.78, 3.46, 15.001], [2.148, 8.376, 14.784], [8.146, 5.907, 15.113], [4.455, 3.246, 16.452], [2.899, 10.531, 12.571], [6.365, 3.988, 14.5], [5.576, 0.734, 17.819], [10.233, 7.317, 13.169]]}, "run_times": ["melt and quench of 2 cells with the learned potential PET-MAD, 64 runs (166 atoms): 2,964 to 5,564 s each on 4 vCPUs (AMD EPYC).", "r²SCAN relaxation, 128 runs (166 atoms): 110 to 725 s each on 16 vCPUs (AMD EPYC, Intel Xeon).", "HSE06 single point, 4 runs (166 atoms): 494 to 808 s each on 16 vCPUs (AMD EPYC, Intel Xeon)."]}